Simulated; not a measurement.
{"step": "WCl* → W* + Cl*", "covered_by": "I*, 6 in the cell, or 4.8 a nm²", "face": "tetragonal WSi₂(112)", "about": "Part of a network of reactions for the thermal atomic layer deposition of WSi2 on itself. The slab was cut from the crystal at rev-vdW-DF2's lattice (a = 3.226, c = 7.858 Å), and is 8.4 Å thick, with its lowest 57% of atoms held and Si outermost. In rev-vdW-DF2 it had the lowest surface energy of 19 endings of 9 low-index faces that aren't polar, each in its smallest cell, at chemical potentials midway between those of the film's equilibria with its two neighbouring solids. In rev-vdW-DF2's tests of this slab with Cl, CO and an adatom, a finer k-mesh than the energies' moved an energy of adsorption by up to 0.005 eV (0.3%), a wider cell (where the site was the same) by 0.04 eV (2.4%), and more held layers by 0.09 eV (5.5%), where the percentages are of those energies' mean size. Its outer atoms shift off their symmetric places, in patterns that lie within 0.02 eV a cell of one another. The film is taken to be this form of the crystal, though it may grow in another, or be amorphous.", "method": "Plane-wave PAW DFT in our DFT code. rev-vdW-DF2 made the structures and vibrations, from starts that learned potentials proposed, and r²SCAN+rVV10, optB88-vdW and RPBE are single points on those structures. optB88-vdW is close kin to rev-vdW-DF2, so their agreement shows little. RPBE has no dispersion, so it binds large fragments too weakly, to the slab and to each other. A star marks what is adsorbed. Energies are electronic, with no zero-point energy unless they say so. PET-MAD ran with D3 dispersion. The slab is W24Si60, with its lowest 48 atoms held, in a cell of 1.24 nm² by 25 Å, with a dipole correction. Its k-mesh is 2×2 shifted for structures and 3×3 for energies, which are extrapolated from a Gaussian smearing of 0.2 eV. Each energy had a search for lower electronic states. rev-vdW-DF2's also tested for a magnet, and the other methods have spin only where it found one. In a bond or a structure the slab's atoms are marked (s) and the layer's (l), and z is from the slab's highest atom under the layer alone. Atoms count as bonded within 1.22 times the sum of their covalent radii plus 0.1 Å, and hollows of different stacking aren't told apart. Wavenumbers are with the slab held still, so by the reduced mass the stretch of a bond to one of its atoms is too low, by up to about half where that atom is much the lighter. The layer is held still too, so the stretch of a heavy atom's bond to one of its light atoms can be several times too low. The layer's copies are spectators, and whatever the equation names is added to them. Every structure has that same count, which stay whole on the slab but are arranged anew, and its energy is taken against the layer alone, as its own search arranged it, which needn't be the lowest way. What is added can squeeze the spectators into the rest of a small cell, which can cost more than on a wide face at this coverage. Only a metal atom that is added, bare or in a complex, may bond to spectators, and not if one of its ligands is their like. Any other bond to one counts as another species, and so as another step. Whether such a layer would form, or last at a process's temperature, isn't tested here. Each reactant and product is at its lowest found, in a cell of its own with the whole layer.", "the_layer_alone_in_rev-vdW-DF2": {"copies_by_their_bonds": {"I to 1 Si": 6}}, "search": "The learned potential PET-MAD began 18 scans and 40 guesses with the bonds half made, tried tops in 64 further arrangements of the spectators, and refined the lowest. DFT tried 2 of its lowest paths, and a lower one may exist. Moves between sites, of the spectators too, are taken to be faster than the step.", "known_errors": ["Against 15 barriers of small molecules on Ru, Rh, Ir and NiAl, derived from measurements (three are those of functionals that match molecular beams, one of them RPBE), the mean absolute error was 0.41 eV (46% of the mean size) in rev-vdW-DF2, 0.50 (55%) in r²SCAN+rVV10, 0.35 (39%) in optB88-vdW and 0.16 (18%) in RPBE. On average rev-vdW-DF2 put the 7 from the gas 0.56 eV (77%) too low, the 5 splittings on the surface 0.29 eV (31%) too low and the 3 recombinations 0.28 eV (22%) too high. In rev-vdW-DF2, 29 differences between them of over 0.2 eV (0.87 on average) were 58% off, and 86% had the right sign. So rev-vdW-DF2 missed our pass mark (0.2 eV and 25%, with differences under 50% off and 85% right in sign). RPBE met it. Trends between faces are barely tested. No measured case had a halogen, a precursor or a large ligand, or was on Mo or a silicide.", "In all 26 whole reactions that were checked against tabulated enthalpies (of metal halides, carbonyls and RuO₄), all four methods put the way from the gaseous precursor to the film too far uphill, by a mean 1.6 to 1.9 eV a molecule (47% to 57% of the mean size). Their spread doesn't show this error, and how it's shared among the steps is unknown.", "That check is of clean faces. Among spectators only two values were checked, water's binding among O on Ru and CO's barrier to burning among O on Rh (with 0.44 of a layer, against the measured 0.5), and the mean absolute error was 0.18 eV (20% of the mean size) in rev-vdW-DF2, 0.33 (37%) in r²SCAN+rVV10, 0.18 (21%) in optB88-vdW and 0.27 (30%) in RPBE. These are too few for a pass.", "A lower arrangement may exist. A fragment that is no step's reactant has seldom had such a start.", "Of 161 random states and tops on covered faces, a search twice as long from another seed found one lower by over 0.1 eV for 29 (18%), by 1.12 eV at most, and only a higher one for 25. It found one for 1 of the 2 that had none.", "In 14 random cases with no spin in the narrower cells, VASP's r²SCAN+rVV10 gave the saddles' heights over their two ends within 0.008 eV of this program's on average (1.0% of their mean size), and 0.04 eV at worst."], "outcome": "The top is a saddle that was converged on DFT's forces, with a negative curvature along its mode. DFT relaxations from its two sides gave the structures before and after it. Those could stop at 0.05 eV/Å, so either may be a shelf and no true minimum.", "top_above_the_reactants_eV": {"covered": {"rev-vdW-DF2": 0.39, "r²SCAN+rVV10": 0.31, "optB88-vdW": 0.41, "RPBE": 0.49, "range": "0.18 eV, 45% of their mean size (0.10 eV without RPBE)"}, "clean": {"rev-vdW-DF2": 1.38, "r²SCAN+rVV10": 1.53, "optB88-vdW": 1.37, "RPBE": 1.49}}, "top_above_the_products_eV": {"covered": {"rev-vdW-DF2": 0.3, "r²SCAN+rVV10": 0.34, "optB88-vdW": 0.27, "RPBE": 0.27, "range": "0.07 eV, 24% of their mean size (0.07 eV without RPBE)"}, "clean": {"rev-vdW-DF2": 0.42, "r²SCAN+rVV10": 0.51, "optB88-vdW": 0.42, "RPBE": 0.5}}, "reaction_energy_eV": {"covered": {"rev-vdW-DF2": 0.09, "r²SCAN+rVV10": -0.03, "optB88-vdW": 0.14, "RPBE": 0.22, "range": "0.25 eV, 208% of their mean size (0.17 eV without RPBE)", "signs": "too near zero to tell"}, "clean": {"rev-vdW-DF2": 0.96, "r²SCAN+rVV10": 1.02, "optB88-vdW": 0.95, "RPBE": 0.99}}, "rise_of_the_top_from_the_clean_face_eV": {"rev-vdW-DF2": -0.25, "r²SCAN+rVV10": -0.45, "optB88-vdW": -0.18, "RPBE": 0.32, "range": "0.77 eV, 257% of their mean size (0.27 eV without RPBE)", "signs": "differ, but only by RPBE's"}, "rates": {"about": "By transition-state theory, at kT/h over the highest in free energy of the top and the two sides, with no tunnelling, diffusion or count of equivalent paths. Where two fragments meet, a constant is per site, and is to be multiplied by both coverages. The adsorbate's atoms vibrate harmonically on a rigid slab, with imaginary modes and those under 50 cm⁻¹ raised to that, which understates the entropy of what is loosely bound. They leave out the layer's own vibrations and the entropy of its arrangements.", "°C": [200, 300, 400], "forward": {"rev-vdW-DF2_zero_point_change_to_the_top_eV": 0.0, "rev-vdW-DF2_prefactor_over_the_top_at_300_°C_per_s": "1.8e+12", "log10_rate_constant_per_s": {"rev-vdW-DF2": [8.1, 8.8, 9.4], "r²SCAN+rVV10": [9.0, 9.6, 10.0], "optB88-vdW": [7.9, 8.7, 9.2], "RPBE": [7.1, 8.0, 8.7], "range": [1.9, 1.6, 1.3], "range_without_RPBE": [1.1, 0.9, 0.8]}}, "backward": {"rev-vdW-DF2_zero_point_change_to_the_top_eV": 0.0, "rev-vdW-DF2_prefactor_over_the_top_at_300_°C_per_s": "1.8e+12", "log10_rate_constant_per_s": {"rev-vdW-DF2": [9.1, 9.6, 10.0], "r²SCAN+rVV10": [8.6, 9.3, 9.7], "optB88-vdW": [9.4, 9.9, 10.2], "RPBE": [9.4, 9.9, 10.3], "range": [0.8, 0.6, 0.6], "range_without_RPBE": [0.8, 0.6, 0.5]}}}, "in_rev-vdW-DF2": {"apart": {"WCl*": "W to 5 Si and 2 W; W to a spectator's I", "W*": "W to 5 Si and 2 W; W to a spectator's I (×2)", "Cl*": "Cl to 1 Si"}, "along_the_path": {"before": {"eV_against_the_top_on_the_structures_mesh": -0.28, "parting_W1–Cl2_Å": 2.73, "bonded": "W to 6 Si and 2 W; Cl to 1 Si; W to a spectator's I (×2)"}, "top": {"eV_against_the_top_on_the_structures_mesh": 0.0, "parting_W1–Cl2_Å": 3.82, "bonded": "W to 5 Si and 2 W; Cl to 1 Si; W to a spectator's I (×2)"}, "after": {"eV_against_the_top_on_the_structures_mesh": -0.27, "parting_W1–Cl2_Å": 4.57, "bonded": "W to 5 Si and 2 W; Cl to 1 Si; W to a spectator's I (×2)"}}, "at_the_top": {"bonds_to_the_slab_Å": {"W1–Si(s)": [2.48, 2.51, 2.52, 2.53, 2.55], "W1–W(s)": [3.25, 3.27], "Cl2–Si(s)": [2.09]}, "bader_charge_e": -0.49, "bader_charges_e": {"W1": 0.24, "Cl2": -0.73}, "work_function_eV": {"the_layer_alone": 5.3, "with_it": 5.0}, "wavenumbers_cm-1": "43 137 141 151 172 325", "to_the_nearest_spectators_Å": ["W1–I(l) 2.87", "W1–I(l) 2.89", "Cl2–I(l) 3.30"], "structure_Å": "W1 0.00 0.00 0.62; Cl2 3.15 -0.34 2.75; Si(s) 0.11 0.05 -1.89; W(s) -0.69 2.50 -1.34; W(s) 2.53 -0.80 -1.29; Si(s) 1.60 1.69 -0.43; Si(s) -1.53 -1.58 -0.61; Si(s) -2.22 0.88 -0.09; Si(s) 0.85 -2.29 -0.05; Si(s) 3.34 0.20 0.74; I(l) -1.81 1.11 2.55; I(l) 0.26 -2.16 2.52; I(l) 5.14 1.88 1.33"}}, "doubts": ["Some of these results are doubtful; see the notes after them."], "notes_on_the_results": {"doubts": ["Cl*, with the layer, moves an atom of the slab by about 1.14 Å, so it doesn't simply lie on the face as that was cut.", "On a rigid slab the saddle has no imaginary mode, so its lowest one is left out of the rates.", "The top, with the layer, moves an atom of the slab by about 1.48 Å, so it doesn't simply lie on the face as that was cut."]}, "run_times": ["a search for a fragment's layers with the learned potential PET-MAD (102 atoms): 2,948 s on 16 vCPUs (AMD EPYC).", "anneals by molecular dynamics, and relaxations with a learned potential, and not DFT (90 atoms): 122 s on one shared H100.", "relaxations with a learned potential, and not DFT (90 atoms): 1 s on one shared H100.", "rev-vdW-DF2 relaxation of a slab in our DFT code, 4 runs (90 atoms): 66 to 126 s each on 16 vCPUs (AMD EPYC).", "rev-vdW-DF2 single point on a slab in our DFT code, with a search for lower electronic states, 3 runs (90 to 92 atoms): 49 to 411 s each on 16 vCPUs (AMD EPYC, Intel Xeon).", "a search for a fragment's poses with the learned potential PET-MAD (86 atoms): 199 s on 16 vCPUs (AMD EPYC).", "a search for a step's saddles with the learned potential PET-MAD, 2 runs (86 to 92 atoms): 971 to 1,468 s each on 16 vCPUs (AMD EPYC, Intel Xeon).", "a search for a fragment's poses among spectators with the learned potential PET-MAD (92 atoms): 286 s on 16 vCPUs (Intel Xeon).", "rev-vdW-DF2 search for a saddle and its ends in our DFT code, with the learned potential PET-MAD choosing the steps (92 atoms): 1,315 s on 16 vCPUs (Intel Xeon).", "r²SCAN+rVV10 single point on a slab in our DFT code, with a search for lower electronic states, 2 runs (90 to 92 atoms): 179 to 305 s each on 16 vCPUs (AMD EPYC, Intel Xeon).", "optB88-vdW single point on a slab in our DFT code, with a search for lower electronic states, 2 runs (90 to 92 atoms): 52 s each on 16 vCPUs (AMD EPYC, Intel Xeon).", "RPBE single point on a slab in our DFT code, with a search for lower electronic states, 2 runs (90 to 92 atoms): 42 to 158 s each on 16 vCPUs (AMD EPYC, Intel Xeon).", "rev-vdW-DF2 force constants of an adsorbate by finite differences in our DFT code (92 atoms): 204 s on 16 vCPUs (Intel Xeon)."]}